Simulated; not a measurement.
{"formula": "YPdPt2Si2", "space_group": "P-3m1", "property": "electric field gradients and quadrupole couplings", "method": {"name": "r²SCAN", "program": "our DFT code", "known_error": "These runs use's own PAW data, which differ from the ground state's."}, "notes": ["The gradients are for atoms at rest. Vzz is the tensor's principal value of largest size. A coupling is the size of eQVzz/h, for the isotope's tabulated quadrupole moment Q (Stone, IAEA, INDC(NDS)-0833, 2021).", "Spin–orbit coupling is left out, which can move the gradients at and beside Pt. In our tests it moved some heavy elements' by next to nothing, and Bi's in Bi₂Se₃ by over half.", "We haven't compared a gradient at Pt with measurement, so the known error doesn't cover it."], "caution": "Some of these results are doubtful; see the notes after them.", "structure": {"cell": {"a": 4.156, "c": 6.78}, "sites": [["Y", "1a", 0, 0, 0], ["Pd", "1b", 0, 0, 0.5], ["Pt", "2d", "1/3", "2/3", 0.289], ["Si", "2d", "1/3", "2/3", 0.6849]], "relaxed_in": "r²SCAN", "starting_structure": "a calculated one from the Alexandria database"}, "values": {"sites": {"Y": {"Vzz_1e21_V_per_m2": -1.68, "asymmetry": 0.0}, "Pd": {"Vzz_1e21_V_per_m2": 1.76, "asymmetry": 0.0, "isotope": "105Pd", "quadrupole_coupling_size_MHz": 28.1, "highest_NQR_line_MHz": 8.44}, "Pt": {"Vzz_1e21_V_per_m2": 8.8, "asymmetry": 0.0, "Vzz_axis": "along c (towards a neighbouring Si)"}, "Si": {"Vzz_1e21_V_per_m2": 4.46, "asymmetry": 0.0}}}, "ground_state": {"method": "r²SCAN", "program": "our DFT code", "energy_above_hull_meV_per_atom": 40, "magnetic_order": "none"}, "notes_on_the_results": {"notes": ["By Löwdin's projections in our DFT code, Pt's d orbitals hold 8.95 electrons, and dxy + dx²−y² − (dxz + dyz)/2 − dz² is −0.09, with z along the axis of Vzz. These counts move charge from anions to cations, so they compare only between sites with like neighbours, and to about 0.03 electron. A positive imbalance makes Vzz more positive, but uneven p orbitals, which aren't counted, often outweigh it.", "The gradient at Pd and Pt is what is left of large parts that cancel. In our repeats of gradients over 0.3 × 10²¹ V/m² that passed our other checks, our DFT code's and VASP's sizes differed by over a quarter at 3 of 36 sites of Pd.", "At Y, Pd and Si, a coarser mesh of k-points may change the gradient by up to a quarter, or by 0.04 × 10²¹ V/m² where it is small."]}, "run_times": {"this_property": ["Our DFT code, r²SCAN single point with electric field gradients (6 atoms, 4,356 k-points): 86 s on 4 vCPUs (Intel Xeon).", "Our DFT code, r²SCAN single point with electric field gradients on a coarser k-mesh as a check (6 atoms, 2,250 k-points): 24 s on 4 vCPUs (Intel Xeon).", "Our DFT code, r²SCAN single point (6 atoms, 1,125 k-points): 14 s on 4 vCPUs (AMD EPYC).", "Together these used 8.3 vCPU-minutes."]}}